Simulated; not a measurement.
{"formula": "C18H12CuKN2O2", "space_group": "P-1", "property": "effective masses", "method": {"name": "r²SCAN+rVV10 without spin–orbit coupling or phonons, as the bare bands' conductivity masses, averaged over each edge's carriers at 300 K", "program": "The DFT code and BoltzTraP2 26.3.1"}, "notes": ["A carrier's mass is the harmonic mean over directions.", "The distance to the next band is the least at one k-point, among the states within 0.1 eV of the edge.", "A density-of-states mass gives the effective density of states at 300 K, and can lie under the conductivity mass where a band isn't parabolic.", "Values are capped at 50 mₑ. A heavier mass is only rough, and the interpolation's noise can make it far too light.", "Coordinates of k are in the reciprocal axes of the conventional cell.", "The remaining notes are on the crystal's structure and ground state.", "r²SCAN binds monovalent Cu in oxides too weakly against divalent Cu and the metal, by about 0.1 eV for each Cu atom in our test against measurement. So it makes Cu₂O unstable against CuO and Cu, though the real one is stable.", "r²SCAN+rVV10 puts Cu's and Ag's filled d levels too high, so such a compound's gap is typically 0.6 to 1.1 eV too narrow, and can close."], "caution": "Some of these results are doubtful; see the notes after them.", "values": {"electron_mass_mₑ": 6.8, "electron_masses_by_direction_mₑ": {"at 2° from a": 2.8, "at 16° from the normal to the ab plane": 17, "at 18° from b": 34}, "electron_density_of_states_mass_mₑ": 6.2, "effective_density_of_conduction_states_at_300_K_per_cm3": 3.9e+20, "conduction_bottom_at": "Γ", "distance_to_the_next_conduction_band_eV": 0.22, "hole_mass_mₑ": 37, "hole_masses_by_direction_mₑ": {"at 15° from [11−1]": 17, "at 12° from [1−10]": "over 50", "at 10° from [111]": "over 50"}, "hole_density_of_states_mass_mₑ": 12, "effective_density_of_valence_states_at_300_K_per_cm3": 1.1e+21, "valence_top_at": "zone-boundary point k = (0.5, 0, 0.5)", "distance_to_the_next_valence_band_eV": 0.02}, "structure": {"cell": {"a": 7.269, "b": 10.277, "c": 10.845, "alpha": 72.31, "beta": 71.39, "gamma": 80.5}, "sites": [["K", "2i", 0.2396, 0.0781, 0.4853], ["Cu", "2i", 0.3267, 0.8218, 0.3399], ["C", "2i", 0.0066, 0.4455, 0.7635], ["C", "2i", 0.0423, 0.309, 0.266], ["C", "2i", 0.08, 0.4433, 0.1878], ["C", "2i", 0.0841, 0.7184, 0.603], ["C", "2i", 0.1357, 0.4671, 0.6315], ["C", "2i", 0.1723, 0.603, 0.5508], ["C", "2i", 0.1848, 0.9974, 0.1186], ["C", "2i", 0.1839, 0.1114, 0.0081], ["C", "2i", 0.2372, 0.3593, 0.5756], ["C", "2i", 0.297, 0.7354, 0.8984], ["C", "2i", 0.3047, 0.8523, 0.789], ["C", "2i", 0.3172, 0.207, 0.9698], ["C", "2i", 0.36, 0.3895, 0.4463], ["C", "2i", 0.3831, 0.5264, 0.3721], ["C", "2i", 0.415, 0.7129, 0.9815], ["C", "2i", 0.4416, 0.0717, 0.1556], ["C", "2i", 0.4325, 0.9531, 0.7591], ["C", "2i", 0.4501, 0.1908, 0.0452], ["O", "2i", 0.1227, 0.8418, 0.5277], ["O", "2i", 0.4491, 0.0623, 0.6574], ["N", "2i", 0.2949, 0.6311, 0.4221], ["N", "2i", 0.3111, 0.9762, 0.1896], ["H", "2i", -0.0247, 0.342, 0.8238], ["H", "2i", 0.0819, 0.9201, 0.1507], ["H", "2i", 0.0763, 0.123, 0.9552], ["H", "2i", 0.1077, 0.2235, 0.224], ["H", "2i", 0.1798, 0.4583, 0.0867], ["H", "2i", 0.194, 0.6615, 0.9166], ["H", "2i", 0.21, 0.8643, 0.726], ["H", "2i", 0.2243, 0.2544, 0.6382], ["H", "2i", 0.3179, 0.2961, 0.8846], ["H", "2i", 0.4075, 0.6219, 0.0655], ["H", "2i", 0.4472, 0.3109, 0.4002], ["H", "2i", 0.4797, 0.5512, 0.2702]], "relaxed_in": "r²SCAN+rVV10", "starting_structure": "a measured one from the Crystallography Open Database"}, "ground_state": {"method": "r²SCAN+rVV10", "program": "dft", "energy_above_hull_meV_per_atom": 196, "magnetic_order": "none"}, "notes_on_the_results": {"notes": ["Holes, whose edge lies at the zone-boundary point k = (0.5, 0, 0.5): 17.1 mₑ at 15° from [11−1], 70 at 12° from [1−10] and 120 at 10° from [111], with a harmonic mean of 37.0. Their density-of-states mass, with all bands and valleys, is 12.4 mₑ. At the edge's own wavevector, the next band lies 0.13 eV lower. Among the states within 0.1 eV of the edge, that vertical distance falls to about 0.02 eV.", "The remaining notes are on the crystal's structure and ground state.", "Its volume ends 6% smaller than in the measured structure from which it began. The calculation leaves out thermal and zero-point expansion."], "on_the_method": {"known_error": "We have no test on bands as narrow as its electrons' and holes', whose masses depend strongly on the functional, and whose real carriers often hop as small polarons."}}, "run_times": {"this_property": ["r²SCAN+rVV10 single point with band energies, 4 runs (72 atoms, 18 k-points): from 26 s (bands at 37 k-points) to 91 s (bands at 320 k-points) on 16 vCPUs (AMD EPYC), summing to 4.2 min.", "BoltzTraP2, band interpolation and Boltzmann transport (72 atoms, 8 bands, 276 irreducible k-points): 3 s on 4 vCPUs (AMD EPYC).", "Together these used 67 vCPU-minutes."]}}